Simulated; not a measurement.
{"formula": "Ba4Ge3S9Cl2", "space_group": "P6_3", "property": "relaxed structure and ground state", "method": {"name": "r²SCAN+rVV10", "program": "dft", "in_general": "The crystal is relaxed with density functional theory in a plane-wave PAW code, using r²SCAN+rVV10, with spin. That is r²SCAN, a meta-GGA functional, with the nonlocal rVV10 term for dispersion forces. DFT starts from a learned potential's guess (PET-MAD or PET-OMat) where that lies near the starting structure, and from the starting structure too where the guess goes far. A few collinear magnetic orders are tried wherever a moment survives, and the relaxation keeps the starting symmetry unless such an order lowers it. All this is at 0 K, for perfectly ordered crystals, without zero-point energy, spin–orbit coupling or a Hubbard U."}, "structure": {"cell": {"a": 9.787, "c": 12.058}, "sites": [["Ba", "2b", "1/3", "2/3", 0], ["Ba", "6c", 0.076, 0.3294, 0.6836], ["Ge", "6c", 0.1154, 0.4459, 0.3524], ["S", "6c", 0.0707, 0.7535, 0.9393], ["S", "6c", 0.0863, 0.4241, 0.1738], ["S", "6c", 0.1147, 0.6635, 0.4164], ["Cl", "2a", 0, 0, 0.2196], ["Cl", "2b", "1/3", "2/3", 0.7411]], "relaxed_in": "r²SCAN+rVV10", "starting_structure": "a measured one from the Crystallography Open Database", "before_relaxation": {"space_group": "P6_3", "cell": {"a": 9.82, "c": 12.054}, "sites": [["Ba", "2b", "1/3", "2/3", 0], ["Ba", "6c", 0.0785, 0.329, 0.6831], ["Ge", "6c", 0.1159, 0.4481, 0.3511], ["S", "6c", 0.0699, 0.7499, 0.9385], ["S", "6c", 0.0866, 0.4256, 0.173], ["S", "6c", 0.1166, 0.6652, 0.4149], ["Cl", "2a", 0, 0, 0.2071], ["Cl", "2b", "1/3", "2/3", 0.7396]]}}, "values": {"volume_Å3_per_atom": 27.78, "density_g_per_cm3": 3.74, "formation_energy_eV_per_atom": -1.633, "cohesive_energy_eV_per_atom": 4.49, "band_gap_eV": 3.05, "least_direct_gap_eV": 3.1, "magnetic_order": "none"}, "measured": ["Measured at an unlisted temperature: a = 9.820 Å and c = 12.054 Å (Liu et al., Dalton Transactions, 2017; COD 7041862). The relaxed volume is 0.6% smaller. In the measured cell, the relaxed fractional coordinates put every atom within 0.14 Å of its measured place."], "notes_on_the_results": {"notes": ["Relaxed Ba₄Ge₃S₉Cl₂: space group P6_3, 36 atoms in the primitive cell, 27.78 Å³ per atom, 3.74 g/cm³", "Neighbours: Ba1 has 1 Cl at 3.12 Å and 6 S (3 at 3.17 and 3 at 3.18 Å) [3 more S at 4.06 Å]. Ba2 has 2 Cl at 2.96 and 3.07 Å and 7 S at 3.20 to 3.91 Å [1 more S at 4.47 Å]. Ge has 4 S (1 at 2.16, 1 at 2.17 and 2 at 2.27 Å) [GeS₄ tetrahedron, angles 103 to 115°]. S1 has 1 Ge at 2.16 Å and 3 Ba (1 at 3.17, 1 at 3.20 and 1 at 3.54 Å). S2 has 1 Ge at 2.17 Å and 4 Ba at 3.18 to 3.53 Å. S3 has 2 Ge at 2.27 Å (110° apart) and 2 Ba at 3.39 and 3.91 Å. Cl1 has 3 Ba at 2.96 Å. Cl2 has 4 Ba (3 at 3.07 and 1 at 3.12 Å). The shortest Ge–Ge distance is 3.72 Å.", "Formation energy: −1.633 eV per atom, from bcc Ba (space group Im-3m), Ge (space group Fd-3m), orthorhombic S₈ (space group Fddd) and Cl₂ molecules.", "Magnetism: no moments survive from a start with parallel spins.", "Band gap (r²SCAN+rVV10): 3.05 eV, indirect, from M to Γ. The least direct gap is 3.10 eV, at Γ."]}, "run_times": {"this_calculation": ["The learned potential PET-MAD, first guess at the structure, which DFT may not use (36 atoms): 14 s on 4 vCPUs (AMD EPYC).", "r²SCAN+rVV10 single point, 2 runs (36 atoms): 17 s (48 k-points) and 47 s (18 k-points, spin-polarised) on 16 vCPUs (Intel Xeon).", "r²SCAN+rVV10 relaxation (36 atoms, 18 k-points, 7 steps): 23 s on 16 vCPUs (AMD EPYC).", "r²SCAN+rVV10 single point with band energies, 2 runs (36 atoms, 18 k-points): 48 s (bands at 36 k-points) and 51 s (bands at 26 k-points) on 16 vCPUs.", "Together these used 51 vCPU-minutes."]}}